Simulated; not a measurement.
{"material": "amorphous Si₃₆As₂₈Se₃₆", "nominal_atomic_percent": {"As": 28.0, "Se": 36.0, "Si": 36.0}, "how_its_cells_were_made": "A learned potential (a NEP) cooled 6 melts of about 100 atoms (starting temperature 1200 K) at 0.7 K/ps, under 0.3 GPa, and another, PET-MAD, annealed them. VASP, in r²SCAN+rVV10 without spin, then relaxed each glass's atoms and volume at 0 K. The melts were cooled under a load, which was chosen to bring six trial glasses near their measured densities. So fast a quench leaves more disorder than a real glass has, and the composition may really crystallise or unmix.", "cell": "Number 6 of 6. One cell's values scatter about the glass's.", "atoms_in_the_cell": {"As": 28, "Se": 36, "Si": 36}, "structure": {"method": "A learned potential's quench, last relaxed in r²SCAN+rVV10 by our DFT code.", "cubic_cell_side_angstrom": 13.766, "positions_angstrom": {"As": [[12.23, 9.93, 6.51], [5.45, 0.73, 8.39], [10.12, 5.04, 13.55], [11.56, 13.46, 7.28], [8.15, 3.94, 9.0], [2.85, 3.81, 7.27], [7.93, 3.5, 2.58], [4.08, 4.54, 0.47], [9.67, 10.22, 4.1], [3.47, 7.82, 2.46], [8.41, 13.12, 6.62], [0.47, 3.59, 5.09], [9.76, 6.68, 2.43], [11.46, 2.9, 2.14], [3.78, 2.18, 13.58], [2.98, 5.22, 10.94], [12.68, 12.17, 5.46], [0.95, 7.29, 0.01], [10.09, 3.03, 6.97], [5.84, 2.52, 10.71], [5.94, 1.09, 12.71], [1.44, 10.65, 11.42], [10.49, 4.98, 5.53], [8.08, 5.54, 1.03], [6.48, 9.59, 6.04], [9.15, 0.33, 4.48], [0.27, 0.34, 3.4], [6.97, 4.65, 11.14]], "Se": [[7.75, 12.62, 1.55], [4.93, 4.63, 8.18], [13.23, 1.2, 8.26], [3.52, 11.7, 10.66], [2.24, 0.32, 6.4], [10.32, 10.61, 13.15], [13.53, 6.58, 6.27], [9.01, 7.95, 11.59], [0.39, 8.28, 9.47], [2.01, 11.37, 3.03], [9.25, 10.55, 8.48], [2.07, 10.95, 7.28], [10.18, 6.95, 8.46], [13.59, 11.72, 9.95], [4.36, 8.52, 12.48], [0.73, 1.37, 1.27], [3.74, 1.98, 3.34], [0.76, 12.01, 13.33], [5.31, 12.93, 4.33], [13.21, 8.4, 3.12], [6.94, 11.13, 11.54], [13.0, 4.6, 9.58], [7.35, 8.94, 1.02], [4.8, 5.42, 4.22], [6.7, 7.62, 8.78], [9.04, 0.36, 10.41], [3.3, 7.51, 6.95], [5.46, 11.09, 7.61], [6.56, 2.33, 5.6], [11.68, 1.43, 12.37], [11.57, 12.8, 1.9], [8.08, 1.99, 13.57], [0.09, 3.99, 13.03], [4.5, 11.86, 0.51], [2.25, 1.39, 10.18], [8.21, 7.47, 4.2]], "Si": [[2.79, 8.72, 0.39], [2.39, 11.01, 0.81], [3.45, 4.17, 2.79], [13.68, 3.49, 1.5], [1.83, 1.69, 4.6], [8.75, 8.48, 9.35], [3.21, 1.59, 8.07], [11.74, 2.84, 8.74], [4.81, 10.76, 12.29], [1.18, 7.05, 2.42], [10.97, 1.31, 5.64], [5.74, 10.69, 4.05], [8.13, 6.07, 7.91], [7.69, 10.58, 2.64], [6.33, 2.86, 7.81], [8.95, 3.72, 12.1], [12.57, 2.1, 4.1], [6.02, 13.03, 6.53], [9.77, 12.5, 0.51], [10.68, 12.34, 4.0], [10.02, 4.43, 3.28], [10.32, 2.34, 10.66], [1.31, 6.87, 7.92], [6.77, 4.3, 4.48], [0.14, 10.2, 8.23], [8.22, 5.69, 5.62], [2.0, 5.25, 13.13], [2.35, 9.24, 5.78], [8.26, 9.73, 12.82], [8.54, 10.77, 6.21], [1.51, 4.81, 9.06], [3.58, 2.93, 11.29], [1.17, 4.74, 3.07], [3.53, 9.79, 3.78], [9.67, 0.43, 12.63], [0.08, 8.64, 5.31]]}}, "density": {"method": "The volume that VASP's r²SCAN+rVV10 gave after the learned potential's quench.", "known_error": "It was about 4% under the measured density in 32 chalcogenide glasses and films.", "g_per_cm3": 3.79}, "thermal_conductivity": {"method": "Calculated by the harmonic theory of Allen and Feldman, in r²SCAN+rVV10 without spin, by our plane-wave PAW DFT code. That relaxed the cell's atoms again at its volume, to 0.003 eV/Å, and found its force constants by perturbation theory, at 300 eV and Γ. They were interpolated to 4×4×4 wavevectors, with the long-ranged forces of the Born charges. A mode's diffusivity sums its couplings to the others by the heat flux, and we gave that sum's delta function a Gaussian's standard deviation of 0.58 meV, which is four spacings of the lower half of the modes. The modes have Bose–Einstein statistics, and the structure is frozen at every temperature. Anharmonicity, the long free paths of sound waves, any electrons' heat and a film's interfaces are left out.", "known_error": "It usually reads low, and it failed its check on changes. For about 35 chalcogenide glasses and films at room temperature, it gave a median of about 0.75 of the measured value, and 0.6 to 1.15 for eight in ten. Most bulk selenides read about 0.7, as did Ge₂Sb₂Te₅, the best-measured film, while one laboratory's films and two Te-rich glasses mostly read high. It followed the changes among bulk Ge–Ga–Se glasses, but among like tellurides it did worse than assuming none. Other temperatures are unchecked, and many such glasses soften or crystallise below 600 K.", "at_300_k_w_per_m_k": 0.202, "along_x_y_and_z_at_300_k_w_per_m_k": [0.176, 0.182, 0.248], "by_temperature_w_per_m_k": {"100 K": 0.166, "150 K": 0.184, "200 K": 0.193, "250 K": 0.199, "300 K": 0.202, "400 K": 0.206, "500 K": 0.208, "600 K": 0.209}}, "dielectric_response": {"method": "Perturbation theory in r²SCAN+rVV10 by our DFT code, on one shifted k-point, with the ions' part from the harmonic modes at Γ. One soft mode can dominate that part in a cell.", "known_error": "These weren't checked against measurements, and defect levels in a quenched cell's gap can inflate them. In 99 chalcogenide cells the electronic constant was a median 6% above that of a method in VASP, and the static one 9%.", "electronic_dielectric_constant": 8.15, "static_dielectric_constant": 9.89, "mean_born_charges_e": {"As": -0.35, "Se": -1.37, "Si": 1.64}}, "run_times": ["r²SCAN+rVV10 relaxation, perturbation theory with a field and Allen–Feldman sums in our DFT code (100 atoms): 738 s on 16 vCPUs (AMD EPYC)."]}